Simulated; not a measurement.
{"film": "amorphous sp²-bonded BN", "guest": "Au", "charge": "0", "method": "Plane-wave PAW DFT in our DFT code, at Γ, in fixed periodic cells with one added atom of the guest. Many starts were proposed by a learned potential, and r²SCAN found every structure here, with a cutoff of 330 eV, coarse grids and a held total spin. Energies are single points at those structures, with a free spin and the program's search for lower electronic states, in r²SCAN, r²SCAN+rVV10 and PBEsol at 570 eV, and in HSE06 and DD-PBE0 at 510 eV. (The cutoffs are smooth, and the program's warnings quote their upper ends, 10% higher.) Another method may prefer another site, spin or path than r²SCAN's. DD-PBE0 is PBE0 with 1/ε∞ of exact exchange, here 0.27. A full shell with a wide gap was tested for a magnetic state only in r²SCAN. There is no spin–orbit coupling, and no thermal or zero-point term. A cell's highest filled and lowest empty Kohn–Sham levels are given where they lie at the guest, shifted for its images, which can put them outside the gap.", "cells": "The film is modelled by 5 periodic cells, with no surface, which were chosen from 12 for a low energy and a wide gap. Each was built from chosen groups, with no dangling bond, by Wooten, Winer and Weaire's bond switching on our own rough springs, at a chosen 2.1 g/cm³, so its chemistry is assumed, and a deposited film has more defects. The learned potential PET-MAD-S 1.6 then relaxed each, with or without a brief anneal, and kept whichever of 20 or more local disturbances lowered it, and r²SCAN+rVV10 relaxed it to zero stress. This record uses 3 of them.", "check_against_measurements": "This film and charge haven't been checked. In the method's main check, which it missed, singly charged ions' barriers in SiO₂ and As₂Se₃ were about a quarter too low. Six looser comparisons were from 56% too low to 31% too high, and four disputed or doubtful measurements were missed by factors of 2 to 9.", "known_errors": "Cells' barriers scatter by a median 21% of their mean. A missed chain leaves a barrier too high, and a missed site too low. Searched twice as hard from another seed, 11 barriers under 2.8 eV moved by a mean of 7% (37% at worst). Higher ones are usually too high: 11 moved by a mean of 12% (39% at worst), mostly downwards. The RPA, at r²SCAN's structures, differed from 113 full shells' barriers by a mean of 4%, and VASP's r²SCAN from 14 barriers by 1%. In cells four times as large, 9 barriers at charge +1 moved by a mean of 1.4%, and 3 other saddles weren't found again. Real films have rarer and deeper traps, and other defects, than a few small cells do.", "film_alone": {"atoms_in_a_cell": {"B": 66, "N": 66}, "density_g_per_cm3": 2.14, "r²SCAN_permittivity_at_Γ_as_a_median_of_three_cells": {"static": 5.74, "optical": 3.69}, "gap_at_Γ_eV": {"r²SCAN": 2.53, "r²SCAN+rVV10": 2.5, "PBEsol": 1.99, "HSE06": 3.39, "DD-PBE0": 4.33}, "flaws_summed_over_these_cells": {"B with 4 bonds": 2}}, "definitions": "A cell's barrier is the highest top on the lowest chain of hops found that takes the guest from its lowest site to a site at least 10 Å away, and counts from the lowest site. The search, in r²SCAN, pulled the guest from the low sites in many directions, ran elastic bands between some of them, converged the saddles that mattered, and relaxed to both sides of each. The other methods were run only at the first site and r²SCAN's one or two highest tops, so they can miss their own highest. It's that atom's own barrier, with no field and no other defect. The charge is the whole cell's, and the barrier has no correction for its images. The film's strain energy is that of its atoms as they stand, with the guest taken away, over the untouched film. Its lasting change compares the last site with the first, each emptied and relaxed. Two of the film's atoms count as bonded up to 0.33 Å over their covalent radii's sum, unless both are Si, Ge, B or P and they share two or more N, O or C neighbours. A bond is listed as broken or made only if their distance also changes by over 0.5 Å, and a metal's contacts with metals, Si or Ge aren't listed.", "this_charge's_mean_energy_over_the_stablest_at_mid-gap_eV": {"r²SCAN": 0.53, "HSE06": 0.24}, "mean_barrier_eV": {"r²SCAN": 2.57, "r²SCAN+rVV10": 2.57, "PBEsol": 2.3, "HSE06": 2.53, "DD-PBE0": 2.53}, "methods_spread_percent_of_r²SCAN's": 11, "methods_agree_on_the_cells'_order": true, "rates": {"about": "log₁₀ of the rate a second of such a move, from each method's mean barrier, with an assumed prefactor of 10¹³ a second, no field, and the film and the charge unchanged. An error of 0.2 eV is 1.5 powers of ten at 400 °C.", "100 °C": {"r²SCAN": -21.7, "r²SCAN+rVV10": -21.7, "PBEsol": -18.1, "HSE06": -21.2, "DD-PBE0": -21.2, "r²SCAN's_slowest_and_fastest_cells": [-32.2, -13.9]}, "400 °C": {"r²SCAN": -6.2, "r²SCAN+rVV10": -6.2, "PBEsol": -4.2, "HSE06": -5.9, "DD-PBE0": -5.9, "r²SCAN's_slowest_and_fastest_cells": [-12.0, -1.9]}}, "by_cell": {"cell 1": {"search": "5 paths that a learned potential proposed, 754 pulls (46 of them drawing together atoms of the film that had lost a bond) and 15 bands met 136 sites and 32 converged saddles, in 37,529 force calls, of which the last 14,582 gained little or nothing.", "barrier_eV": {"r²SCAN": 3.35, "r²SCAN+rVV10": 3.33, "PBEsol": 3.01, "HSE06": 3.44, "DD-PBE0": 3.42}, "r²SCAN": {"lowest_site": {"film's_bonds_changed": {"broken": {"B–N": 1}, "made": {"B–N": 2}}, "neighbours_Å": "B 2.04, N 2.31", "guest's_Bader_charge_e": -0.13, "cell's_moment_μB": 1.0, "guest's_Hirshfeld_moment_μB": 0.4, "highest_filled_level": {"over_the_film's_valence_edge_eV": -0.07, "share_on_the_guest": 0.29}, "lowest_empty_level": {"over_the_film's_valence_edge_eV": 0.96, "share_on_the_guest": 0.39}, "film's_strain_energy_eV": 1.07, "atoms_within_3.6_Å_of_the_guest_xyz": "B -0.08 -1.95 0.58; N 1.85 -0.93 -1.02; B 1.79 -0.11 -2.27; N 0.67 -2.87 -0.20; N -0.74 -2.32 1.76; B -0.90 -1.15 2.69; B 1.60 -2.35 -1.14; N -1.90 -0.16 2.43; B 3.08 -0.79 0.05; B -1.53 1.24 2.61; N 3.06 0.30 1.17; N 0.84 -0.25 -3.36; N 2.61 1.08 -2.20"}, "highest_top": {"distance_from_the_lowest_site_Å": 6.1, "film's_bonds_changed_since_then": {"broken": {"B–N": 4}, "made": {"B–N": 2}}, "neighbours_Å": "B 1.99, B 2.15, N 2.25, N 2.40, B 2.46, B 2.48, B 2.60", "guest's_Bader_charge_e": -0.11, "cell's_moment_μB": 1.0, "guest's_Hirshfeld_moment_μB": 0.29, "highest_filled_level": {"over_the_film's_valence_edge_eV": 0.54, "share_on_the_guest": 0.25}, "lowest_empty_level": {"over_the_film's_valence_edge_eV": 1.18, "share_on_the_guest": 0.27}, "film's_strain_energy_eV": 2.38, "atoms_within_3.6_Å_of_the_guest_xyz": "B 0.62 -0.01 1.89; B 0.93 -0.37 -1.90; N 0.33 1.06 -1.96; N -2.18 -0.20 0.99; B -1.07 1.45 -1.68; N 0.00 -1.41 -2.03; B -1.40 -1.32 1.57; N -0.21 -1.04 2.35; B -2.52 -0.45 -0.46; N -2.33 0.66 -1.44; N 1.56 0.98 2.24; N 2.40 -0.66 -1.67; B 2.48 1.32 1.11; B 3.27 -0.71 -0.50; N 3.35 0.30 0.54; N -2.86 -1.84 -0.72; B 1.08 2.13 -2.64; N -1.91 -2.62 1.52"}, "hops": [{"top_eV": 1.68, "neighbours_at_the_top_Å": "B 2.17, N 2.30", "next_site_eV": 1.42, "neighbours_there_Å": "B 2.26, N 2.32", "guest_moves_Å": 0.3, "film's_largest_move_Å": 1.2}, {"top_eV": 2.85, "neighbours_at_the_top_Å": "B 2.19, B 2.30", "next_site_eV": 1.44, "neighbours_there_Å": "B 2.08, B 2.36", "guest_moves_Å": 3.7, "film's_largest_move_Å": 1.7, "lesser_sites_passed": 2}, {"top_eV": 2.31, "top_is": "the highest point of a pull or a band, as no saddle converged", "neighbours_at_the_top_Å": "B 2.42, N 2.48", "next_site_eV": 1.34, "neighbours_there_Å": "B 2.24, N 2.46, N 2.56, B 2.57", "guest_moves_Å": 7.3, "film's_largest_move_Å": 0.6, "lesser_sites_passed": 3}, {"top_eV": 1.73, "neighbours_at_the_top_Å": "B 2.34, N 2.47, N 2.61, B 2.69", "next_site_eV": 1.14, "neighbours_there_Å": "B 2.13, N 2.54, N 2.55, B 2.68", "guest_moves_Å": 1.2, "film's_largest_move_Å": 0.8}, {"top_eV": 3.35, "neighbours_at_the_top_Å": "B 1.99, B 2.15, N 2.25, N 2.40, B 2.46, B 2.48, B 2.60", "next_site_eV": 1.44, "neighbours_there_Å": "B 2.08, B 2.36", "guest_moves_Å": 5.5, "film's_largest_move_Å": 1.4, "lesser_sites_passed": 4}, {"top_eV": 2.23, "neighbours_at_the_top_Å": "none (the nearest is N at 2.73)", "next_site_eV": 1.75, "neighbours_there_Å": "B 2.23, N 2.31", "guest_moves_Å": 3.8, "film's_largest_move_Å": 0.5, "lesser_sites_passed": 3}], "film's_bonds_changed_at_the_end": {"broken": {"B–N": 4}, "made": {"B–N": 2}}, "lasting_change_in_the_film_eV": 0.26}}, "cell 2": {"search": "183 pulls and 5 bands met 32 sites and 7 converged saddles, in 7,253 force calls, of which the last 3,855 gained little or nothing.", "barrier_eV": {"r²SCAN": 2.39, "r²SCAN+rVV10": 2.39, "PBEsol": 2.1, "HSE06": 2.21, "DD-PBE0": 2.23}, "r²SCAN": {"lowest_site": {"film's_bonds_changed": {"broken": {"B–N": 2}, "made": {"B–N": 2}}, "neighbours_Å": "B 2.08, N 2.36, N 2.54, B 2.57, B 2.59, B 2.65", "guest's_Bader_charge_e": -0.04, "cell's_moment_μB": 1.0, "guest's_Hirshfeld_moment_μB": 0.29, "lowest_empty_level": {"over_the_film's_valence_edge_eV": 0.39, "share_on_the_guest": 0.28}, "film's_strain_energy_eV": -1.08, "atoms_within_3.6_Å_of_the_guest_xyz": "B 0.32 -2.03 -0.33; N -0.29 2.34 0.17; N 2.01 1.28 0.89; B 1.24 2.25 0.02; B -1.21 -1.03 -2.05; B -0.41 0.23 2.60; N -0.55 -2.23 -1.42; B -1.14 2.41 1.33; N -0.39 -0.22 -2.98; N -0.69 1.66 2.45; N 0.98 -0.02 2.90; B 1.65 1.18 2.37; N -1.34 -0.88 2.72; N 1.50 -2.78 0.10; B 3.26 0.48 0.42; B -1.18 3.01 -0.79; N 3.22 -1.01 0.49; B 0.90 -1.02 -3.17; N -2.37 2.22 -1.19; B -0.46 -2.07 2.76; N -2.65 -1.13 -1.97; B -0.38 1.29 -3.24; N -0.19 -3.06 1.73; B 2.78 -2.18 -0.38; N 1.75 2.93 -1.07"}, "highest_top": {"distance_from_the_lowest_site_Å": 6.0, "film's_bonds_changed_since_then": {"made": {"B–N": 1}}, "neighbours_Å": "B 2.16, N 2.26, B 2.29, N 2.32", "guest's_Bader_charge_e": 0.05, "cell's_moment_μB": 1.0, "guest's_Hirshfeld_moment_μB": 0.26, "highest_filled_level": {"over_the_film's_valence_edge_eV": 1.48, "share_on_the_guest": 0.25}, "lowest_empty_level": {"over_the_film's_valence_edge_eV": 2.07, "share_on_the_guest": 0.25}, "film's_strain_energy_eV": -1.78, "atoms_within_3.6_Å_of_the_guest_xyz": "B -1.11 -1.86 -0.04; N 1.99 0.59 0.88; B -0.90 1.67 1.28; N -1.97 -0.88 -0.84; B 2.47 -0.51 0.01; N -2.14 1.36 0.50; B -2.58 0.01 0.18; N 0.32 2.49 0.70; N -0.08 -2.56 -0.96; N 1.98 -1.88 0.28; B 1.72 2.06 0.71; B 1.66 0.20 2.25; B 1.32 -2.09 1.54; B 1.36 -2.53 -0.86; N -1.78 -2.38 1.23; N 1.65 -1.17 2.56; N -0.98 1.87 2.68; B -2.42 -1.35 -2.12"}, "hops": [{"top_eV": 0.71, "neighbours_at_the_top_Å": "N 2.42, B 2.51, B 2.55, B 2.71", "next_site_eV": 0.43, "neighbours_there_Å": "B 2.20, N 2.37, B 2.41", "guest_moves_Å": 2.7, "film's_largest_move_Å": 0.5, "lesser_sites_passed": 1}, {"top_eV": 2.39, "neighbours_at_the_top_Å": "B 2.16, N 2.26, B 2.29, N 2.32", "next_site_eV": 1.41, "neighbours_there_Å": "B 2.25, N 2.34, B 2.37, B 2.43, B 2.51, N 2.65, B 2.66", "guest_moves_Å": 5.6, "film's_largest_move_Å": 0.3, "lesser_sites_passed": 1}, {"top_eV": 1.88, "neighbours_at_the_top_Å": "N 2.12, B 2.29, B 2.48, N 2.49, B 2.64", "next_site_eV": 0.48, "neighbours_there_Å": "B 2.16, N 2.18", "guest_moves_Å": 4.7, "film's_largest_move_Å": 0.2, "lesser_sites_passed": 1}], "film's_bonds_changed_at_the_end": {"made": {"B–N": 1}}, "lasting_change_in_the_film_eV": 0.0}}, "cell 3": {"search": "325 pulls and 10 bands met 102 sites and 20 converged saddles, in 14,205 force calls, of which the last 3,758 gained little or nothing.", "barrier_eV": {"r²SCAN": 1.99, "r²SCAN+rVV10": 1.98, "PBEsol": 1.79, "HSE06": 1.94, "DD-PBE0": 1.93}, "r²SCAN": {"lowest_site": {"film's_bonds_changed": {"broken": {"B–N": 4}, "made": {"B–N": 6}}, "neighbours_Å": "N 2.06, B 2.35, N 2.38", "guest's_Bader_charge_e": 0.33, "cell's_moment_μB": 1.0, "film's_strain_energy_eV": -1.26, "atoms_within_3.6_Å_of_the_guest_xyz": "N 0.12 1.98 -0.58; B -1.37 -0.13 1.91; N -1.09 -1.54 1.45; B -0.77 2.39 0.44; N -2.59 0.13 1.19; B 0.77 2.38 -1.72; N -0.63 0.54 2.93; B -2.56 -1.39 0.92; B -2.95 1.13 0.26; B 0.59 -0.19 3.19; N 1.35 1.39 -2.64; N -2.25 2.42 0.16; B -0.28 -2.35 2.31; N -0.34 2.80 1.79; N 2.06 2.35 1.37; N -3.03 -1.77 -0.58; B 2.51 1.27 2.19"}, "highest_top": {"distance_from_the_lowest_site_Å": 8.2, "film's_bonds_changed_since_then": "none", "neighbours_Å": "N 2.24, N 2.47, B 2.50, N 2.53, B 2.56", "guest's_Bader_charge_e": 0.43, "cell's_moment_μB": 1.0, "lowest_empty_level": {"over_the_film's_valence_edge_eV": 1.25, "share_on_the_guest": 0.41}, "film's_strain_energy_eV": -1.42, "atoms_within_3.6_Å_of_the_guest_xyz": "N -2.01 0.82 0.53; N -0.25 -1.67 -1.80; B -0.37 -2.41 -0.55; N 0.90 0.69 -2.27; B 2.05 0.39 -1.48; B -1.91 0.23 1.88; N -0.29 2.49 1.00; B -1.55 2.20 0.45; B 0.88 -0.85 -2.49; B -0.05 1.84 2.24; N 2.72 1.10 -0.44; N -0.92 0.80 2.71; N 0.86 -2.94 0.07; N 2.26 -1.01 -1.84; B -3.07 0.37 -0.38; N -1.65 -2.83 -0.05; B 0.41 1.75 -3.10"}, "hops": [{"top_eV": 0.62, "neighbours_at_the_top_Å": "N 2.64, B 2.72", "next_site_eV": 0.35, "neighbours_there_Å": "B 2.37, N 2.47, N 2.64, B 2.64, B 2.65", "guest_moves_Å": 5.1, "film's_largest_move_Å": 0.4, "lesser_sites_passed": 3}, {"top_eV": 0.8, "top_is": "the highest point of a pull or a band, as no saddle converged", "neighbours_at_the_top_Å": "N 2.11, N 2.31", "next_site_eV": 0.54, "neighbours_there_Å": "N 2.10, N 2.12", "guest_moves_Å": 0.9, "film's_largest_move_Å": 0.3}, {"top_eV": 1.67, "neighbours_at_the_top_Å": "N 2.18, B 2.33, N 2.47, N 2.48, B 2.58, N 2.62", "next_site_eV": 1.01, "neighbours_there_Å": "N 2.05, N 2.08, N 2.63", "guest_moves_Å": 2.6, "film's_largest_move_Å": 0.4}, {"top_eV": 1.99, "neighbours_at_the_top_Å": "N 2.24, N 2.47, B 2.50, N 2.53, B 2.56", "next_site_eV": 0.31, "neighbours_there_Å": "N 2.10, N 2.11", "guest_moves_Å": 4.0, "film's_largest_move_Å": 0.4}], "film's_bonds_changed_at_the_end": "none", "lasting_change_in_the_film_eV": 0.0}}}, "doubts": ["Some of these results are doubtful; see the notes after them."], "notes_on_the_results": {"doubts": ["At the highest top in cell 1, the program questions the state or energy in r²SCAN, r²SCAN+rVV10 and PBEsol (unconfirmed_state).", "At the lowest site in cell 1, the guest binds to or undoes a flaw of the cell's own (B with 4 bonds), which may hold some of the charge, and may be rarer in a real film.", "At the lowest site in cell 3, in r²SCAN, r²SCAN+rVV10, PBEsol, HSE06 and DD-PBE0, much of the spin lies in the film, away from the guest.", "At the highest top in cell 3, in r²SCAN, r²SCAN+rVV10, PBEsol, HSE06 and DD-PBE0, much of the spin lies in the film, away from the guest."]}, "run_times": ["further relaxations at one charge, in r²SCAN at the searches' cutoff, in our DFT code, 3 runs (133 atoms): 94 to 159 s each on one H100.", "a stretch of the search for hops, in r²SCAN at the searches' cutoff, in our DFT code, 5 runs (133 atoms): 573 to 4,170 s each on one H100.", "searches for saddles and their ends with a learned potential, and not DFT, 2 runs (133 atoms): 284 to 295 s each on one shared H100.", "saddles from proposed paths, in r²SCAN at the searches' cutoff, in our DFT code (133 atoms): 170 s on one H100.", "single points in r²SCAN, with the search for lower states, in our DFT code, 11 runs (132 to 133 atoms): 98 to 747 s each on 8 vCPUs (AMD EPYC 9755).", "single points in r²SCAN, then r²SCAN+rVV10, then PBEsol, with the search for lower states, in our DFT code, 6 runs (133 atoms): 177 to 386 s each on 8 vCPUs (AMD EPYC 9755).", "single points in HSE06, then DD-PBE0, with the search for lower states, in our DFT code, 4 runs (133 atoms): 25 to 55 s each on one H100.", "relaxations of the film with the guest taken out, in r²SCAN at the searches' cutoff, in our DFT code, 3 runs (132 atoms): 205 to 369 s each on 4 vCPUs (AMD EPYC 9755).", "bands that could complete a lower chain, in r²SCAN at the searches' cutoff, in our DFT code (133 atoms): 21 s on one H100.", "single points in HSE06, then DD-PBE0, with the search for lower states, in our DFT code, 2 runs (133 atoms): 546 to 695 s each on 16 vCPUs (Intel Xeon 6975P-C, Intel Xeon Platinum 8488C)."]}